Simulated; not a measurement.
{"formula": "Sr2Ca3Sb4", "space_group": "P2_1/c", "property": "refractive index and optical absorption", "method": {"name": "r²SCAN+rVV10 by independent particles, moved to HSE06's gap, without excitons, local fields, phonons or spin–orbit coupling", "program": "dft", "known_error": "In our tests on 54 crystals with direct gaps over 1.2 eV, it missed the refractive index measured below the gap by 3% on average, while Abbe numbers were about a quarter too high, and absorption near the edge was often only half the measured."}, "notes": ["Local fields, which are strong in a molecule or a molecular ion, would lower the index most along its bonds, and can halve the birefringence. If p, d or f levels of Sb form a band edge, spin–orbit coupling mixes them, which can brighten a weak or forbidden transition, though not one that parity forbids.", "Coordinates of k are in the reciprocal axes of the conventional cell."], "caution": "Some of these results are doubtful; see the notes after them.", "values": {"refractive_index_at_long_wavelengths": 3.28, "electronic_permittivity": 10.8, "refractive_index_at_589_nm": 4.02, "refractive_index_at_589_nm_by_polarisation": {"at 52° from a": 3.66, "along b": 4.02, "at 29° from c": 4.37}, "birefringence_at_long_wavelengths": 0.228, "birefringence_at_589_nm": 0.704, "abbe_number": null, "onset_of_direct_absorption_at_1_per_μm_eV": 0.77, "onset_above_band_gap_eV": 0.23, "onset_of_direct_absorption_at_10_per_μm_eV": 2.1, "direct_absorption_at_589_nm_per_μm": 10, "efficiency_of_an_ideal_solar_cell_0.5_μm_thick_by_direct_absorption_percent": 14.5}, "structure": {"cell": {"a": 8.905, "b": 8.387, "c": 8.32, "beta": 112.99}, "sites": [["Sr", "4e", 0.3175, 0.186, 0.4519], ["Ca", "2a", 0, 0, 0], ["Ca", "4e", 0.277, 0.6522, 0.2826], ["Sb", "4e", 0.0053, 0.1234, 0.623], ["Sb", "4e", 0.4012, 0.5405, 0.6766]], "relaxed_in": "r²SCAN+rVV10", "starting_structure": "a guess, made by putting other elements into another crystal's structure, and relaxing or resizing it with learned potentials"}, "ground_state": {"method": "r²SCAN+rVV10", "program": "dft", "energy_above_hull_meV_per_atom": 0, "magnetic_order": "none"}, "notes_on_the_results": {"notes": ["Every transition is moved up by 0.26 eV, which makes the least direct gap 0.65 eV, as in HSE06. The band gap in HSE06 is 0.54 eV, and without phonons nothing is absorbed between the two.", "The transition across r²SCAN+rVV10's least direct gap, at a point near k = (0, 0.06, 0.43), is forbidden or nearly so: its Kane energy 2|p|²/m is under 0.01 eV. The first transition at that point whose mean Kane energy is 1 eV or more lies 1.49 eV higher.", "The polarisations' onsets lie close together: their spread, from where one reaches 1 per μm to where all do, is 0.06 eV.", "Up to 8 eV, the mean ε₂, smoothed, has peaks of 3.0 at 1.0 eV and 17 at 3.1 eV.", "Light of 589 nm lies above the direct gap, so the index there is the real part of a complex one, which we haven't tested and which can change fast with the wavelength. The mean index rises by 0.4382 from 656 to 486 nm, for an Abbe number of 6.9, which doesn't count, since the crystal absorbs at or near those wavelengths.", "Sunlight (AM1.5G) offers 65.3 mA/cm² above the band gap of 0.54 eV, of which a film 500 nm thick on a mirror, with no reflection at its front, absorbs 57.2 by direct transitions. With only the radiative loss of a perfect absorber with that gap, a film's efficiency would be 14.5%.", "The onsets share the error of HSE06's gap. In our tests on 27 semiconductors to which it gave under 1 eV, HSE06 missed the measured gap by 0.2 eV on average.", "The remaining notes are on the crystal's structure and ground state.", "In r²SCAN+rVV10, a gap as narrow as this crystal's is often half the real one, or less."]}, "run_times": {"this_property": ["HSE06 single point with band energies, 6 runs (18 atoms, 36 k-points): from 50 s (bands at 8 k-points) to 91 s (bands at 17 k-points) on 32 vCPUs (AMD EPYC), summing to 7.0 min.", "r²SCAN+rVV10 single point with independent-particle optics, 2 runs (18 atoms, 72 k-points): 37 s (1 k-point for the optics, 74 empty bands) and 19 min (149 empty bands) on 16 vCPUs (AMD EPYC).", "Together these used 9.1 vCPU-hours."]}}